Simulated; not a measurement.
{"formula": "PtSe2", "space_group": "R-3m", "property": "quasiparticle band gap", "method": {"name": "G₀W₀ from HSE06 with the DFT code's correction for the incomplete basis, without phonons or spin–orbit coupling, but for the values that name the coupling", "program": "The DFT code, with the basis correction from", "known_error": "In our tests on 16 compounds of Ru, Pd, Os or Pt, G₀W₀ from HSE06 with the basis correction and the self-energy's diagonal alone missed 11 measured band gaps by 0.3 eV on average (by 53% in the median) and by 0.7 at worst, and was too wide in 10 and too narrow in 1. It lay from 0.14 eV above to 1.04 eV above the 5 measured optical gaps, which excitons can lower, and differed from them by 27% in the median. Spin–orbit coupling was included in 3 of those tests."}, "notes": ["For the gap with spin–orbit coupling, each band edge is moved as the coupling moves it in r²SCAN.", "Coordinates of k are in the reciprocal axes of the conventional cell."], "structure": {"cell": {"a": 3.708, "c": 33.216}, "sites": [["Pt", "6c", 0, 0, 0.0804], ["Se", "6c", 0, 0, 0.2132], ["Se", "6c", 0, 0, 0.3745]], "relaxed_in": "r²SCAN+rVV10", "starting_structure": "a calculated one from the Open Quantum Materials Database"}, "values": {"band_gap_eV": 0.53, "gap_type": "indirect", "valence_top_at": "Γ", "conduction_bottom_at": "near k = (0, 0.27, 1.13)", "least_direct_gap_eV": 1.16, "least_direct_gap_at": "near k = (0, 0.24, 1.3)", "numerical_error_eV": 0.25, "quasiparticle_weight_at_valence_top": 0.77, "quasiparticle_weight_at_conduction_bottom": 0.78, "gap_between_the_same_states_in_HSE06_eV": 0.43, "gap_between_the_same_states_with_bare_exchange_eV": 4.2, "band_gap_with_spin_orbit_eV": 0.53, "least_direct_gap_with_spin_orbit_eV": 1.14}, "measured": ["Measured on PtSe2 (1T, P-3m1): band gap 0.62 eV (film, bilayer, scanning tunneling spectroscopy)."], "ground_state": {"method": "r²SCAN+rVV10", "program": "dft", "energy_above_hull_meV_per_atom": 5, "band_gap_eV": 0.18, "band_gap_with_spin_orbit_eV": 0.18, "magnetic_order": "none"}, "notes_on_the_results": {"notes": ["On 98 k-points, with the screening and the empty bands cut off at 100 eV, G₀W₀'s gap is an unconverged 0.75 eV between the final edge states. Extrapolating the mesh, from 49 and 98 points, changes that by +0.01 eV. The DFT code's own correction for the incomplete basis, taken from two further runs on that finer mesh, one without it and one with it and with the program's own choice of bands and screening cutoff, changes it by −0.24 eV. An edge lies between the mesh's points, where the correction is interpolated. The numerical error is about ±0.25 eV, mostly from the basis. The basis's share of that error isn't measured for this crystal, but is taken as 40% of the correction, and at least 0.25 eV.", "The compact d levels of Pt converge very slowly with the basis in GW, so where they form a band edge, the gap rests on the DFT code's correction for that basis, and may be off by a few tenths of an eV. Its accuracy isn't established for Pt, where the error may be larger.", "Spin–orbit coupling changes r²SCAN's gap by under 0.02 eV.", "As is usual, this G₀W₀ takes only the self-energy's diagonal, and linearises the quasiparticle equation. The weights Z are from the runs without the basis correction.", "The DFT code gives the quasiparticle levels and their correction for the basis, and our own scripts extrapolate them in k-points and interpolate them onto a denser mesh of k-points.", "The remaining notes are on the crystal's structure and ground state.", "The crystal lies 5 meV per atom above another structure of this formula, a measured one (COD 1539198) in space group P-3m1."]}, "run_times": {"this_property": ["G₀W₀@HSE06 quasiparticle energies with their ground state (6 atoms, 49 k-points, 349 bands, 100 eV screening cutoff): 46 s on 4 vCPUs (AMD EPYC).", "G₀W₀@HSE06 quasiparticle energies with their ground state (6 atoms, 98 k-points, 349 bands, 100 eV screening cutoff): 33 s on 16 vCPUs (AMD EPYC).", "r²SCAN+rVV10 single point with band energies, 2 runs (6 atoms, 196 k-points): 8 s (bands at 14 k-points) and 8 s (bands at 3 k-points) on 4 vCPUs (AMD EPYC).", "G₀W₀@HSE06 quasiparticle energies without the basis correction, with their ground state (6 atoms, 98 k-points, 349 bands, 100 eV screening cutoff): 77 s on 4 vCPUs (Intel Xeon).", "G₀W₀@HSE06 quasiparticle energies with the basis correction, with their ground state (6 atoms, 98 k-points, 241 bands, 100 eV screening cutoff): 65 s on 4 vCPUs (Intel Xeon).", "r²SCAN single point, 2 runs (6 atoms): 5 s (100 k-points) and 7 s (432 k-points) on 4 vCPUs (AMD EPYC).", "r²SCAN single point with band energies, 5 runs (6 atoms, 196 k-points): from 6 s (bands at 24 k-points) to 10 s (bands at 111 k-points) on 4 vCPUs (AMD EPYC), summing to 35 s.", "r²SCAN+SOC single point with band energies (6 atoms, 121 k-points, with a search for the band edges over many further k-points): 14 s on 16 vCPUs (AMD EPYC).", "Together these used 29 vCPU-minutes."]}}